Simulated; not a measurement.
{"formula": "BaSrSi", "space_group": "Pnma", "property": "band gap under pressure", "method": {"name": "r²SCAN, from cells of slightly less and more volume with the shape and atoms relaxed, at 0 K", "program": "dft", "known_error": "In our tests of r²SCAN on nine mostly stiff crystals without moments, the gap's dE/d ln V was on average 1.0 eV from the measured one and its dE/dP 7 meV per GPa, though a soft crystal's error per GPa can be many times that."}, "caution": "Some of these results are doubtful; see the notes after them.", "values": {"gap_slope_with_pressure_meV_per_GPa": -30.7, "gap_slope_with_log_volume_eV": 0.73, "least_direct_gap_slope_with_log_volume_eV": 0.73, "hydrostatic_bulk_modulus_GPa": 23.7}, "structure": {"cell": {"a": 8.121, "b": 5.326, "c": 10.083}, "sites": [["Ba", "4c", 0.1496, 0.25, 0.0822], ["Sr", "4c", 0.0128, 0.25, 0.6653], ["Si", "4c", 0.2355, 0.25, 0.4001]], "relaxed_in": "r²SCAN", "starting_structure": "a calculated one from the Alexandria database"}, "ground_state": {"method": "r²SCAN", "program": "dft", "energy_above_hull_meV_per_atom": 62, "band_gap_eV": 0.71, "magnetic_order": "none"}, "notes_on_the_results": {"notes": ["With 2% less and more volume (steps of 0.02 in ln V), and the shape and atoms relaxed, the pressure changes by +0.49 and −0.46 GPa, which is a bulk modulus of 23.7 GPa. Each 1% of volume changes a by 0.42%, b by 0.29% and c by 0.29%.", "The r²SCAN gap changes by −15 meV when squeezed and by +15 meV when stretched, so dE/d ln V is 0.73 eV and dE/dP is −30.7 meV per GPa.", "The gap stays direct, so the least direct gap has nearly the same slope.", "A slope of under 1 eV in the volume is within the method's error, so even its sign is unsure.", "The remaining notes are on the crystal's structure and ground state.", "The crystal lies 62 meV per atom above another structure of this formula, one built by analogy with a form of BaCaSi, in space group Pnma too but with its atoms arranged differently.", "At its size, the gap in r²SCAN is typically 20 to 40% too narrow, by our tests, and can be under half the real one."]}, "run_times": {"this_property": ["r²SCAN relaxation in a fixed cell, 8 runs (12 atoms, 90 k-points): from 6 s (1 step) to 14 s (4 steps) on 16 vCPUs (AMD EPYC), summing to 72 s.", "r²SCAN single point with band energies, 3 runs (12 atoms, 48 k-points, bands at 52 k-points): 8 to 9 s each on 16 vCPUs (AMD EPYC), summing to 26 s.", "Together these used 26 vCPU-minutes."]}}